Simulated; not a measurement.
{"formula": "MgHgSi2P4", "space_group": "I-4", "property": "lattice thermal conductivity", "of": {"temperature_K": 600}, "method": {"name": "the phonons' Boltzmann equation with three-phonon, four-phonon and isotope scattering, and wave-like tunnelling between branches, on forces from r²SCAN", "program": "The DFT code, phono3py 4.13 and FourPhonon 1.3, with our own scripts for the force constants", "known_error": "In our test of r²SCAN near 300 K on 44 crystals that are bonded in three dimensions, it lay typically 13% above single crystals' measured values and 50% above polycrystals', and one in ten was off by a factor of 2."}, "notes": ["Mg and Hg are ordered here on sites with like surroundings, over which a real sample may mix them at random. The conductivity is the ordered model's. Scattering by disorder is left out, so the disordered alloy's may be several times lower, above all where it mixes unlike masses.", "The conductivity is a mean over directions, for the perfect lattice as it is at 0 K, whether or not that survives to this temperature.", "The force constants were fitted to the forces in 178 randomly displaced supercells, with Born charges found by perturbation theory with r²SCAN.", "The strongest bonds set the cubic forces' share, which says little of a loosely held atom.", "The carriers' medians are weighted by the heat that each mode carries, and that of the free path needn't be the product of the other two. These medians follow whichever modes still carry the heat, so more scattering can raise them.", "Branches are counted from the lowest at each wavevector.", "The phonons' mesh has 1,210 wavevectors, and a listed mode's share of the heat is that of all its equivalent wavevectors together. The modes nearest Γ also stand for the longer waves that the mesh misses, so their shares, and those of the lowest frequencies, depend on the mesh. The four-phonon rates are sampled at random, so the lifetime and share of a mode that is scattered mostly that way can be far off.", "Tunnelling between branches is in the conductivity, and is left out of the shares of the heat and of the medians.", "The grains' walls are taken to scatter every phonon. The values by axis within one grain have the bulk crystal's tunnelling.", "Wavevectors q are in the reciprocal axes of the conventional cell.", "The values leave out spin–orbit coupling.", "The remaining notes are on the crystal's structure and ground state.", "The gap in r²SCAN is typically 20 to 30% too narrow, by our tests."], "structure": {"cell": {"a": 5.675, "c": 10.427}, "sites": [["Mg", "2a", 0, 0, 0], ["Hg", "2c", 0, 0.5, 0.25], ["Si", "2b", 0, 0, 0.5], ["Si", "2d", 0, 0.5, 0.75], ["P", "8g", 0.2064, 0.7467, 0.6231]], "relaxed_in": "r²SCAN", "starting_structure": "a calculated one from the Open Quantum Materials Database"}, "values": {"conductivity_W_per_m_K": 3.1, "conductivity_by_axis_W_per_m_K": {"a": 3.2, "b": 3.2, "c": 2.9}, "isotopically_pure_conductivity_W_per_m_K": 3.1, "conductivity_in_100_nm_grains_W_per_m_K": 1.9, "conductivity_by_axis_within_one_100_nm_grain_W_per_m_K": {"a": 2.0, "b": 2.0, "c": 1.7}, "frequency_below_which_heat_is_carried_in_100_nm_grains_cm-1": {"50%": 114, "90%": 254}, "percent_of_heat_by_the_lowest_three_branches_in_100_nm_grains": 33, "lattice_thermal_diffusivity_mm2_per_s": 1.6, "isochoric_heat_capacity_MJ_per_m3_K": 1.89, "heat_carriers": {"median_free_path_nm": 36, "median_speed_km_per_s": 2.5, "median_lifetime_ps": 17, "percent_of_heat_capacity_that_carries_half_the_heat": 0.41}, "frequency_below_which_heat_is_carried_cm-1": {"50%": 36, "90%": 185}, "percent_of_heat_by_frequency_cm-1": {"0 to 50": 57, "50 to 100": 6, "100 to 150": 21, "150 to 200": 8, "200 to 250": 2, "250 to 300": 2, "over 300": 5}, "percent_of_heat_by_branch": {"1": 25, "2": 22, "3": 10, "4": 5, "5": 10, "6": 11, "7 to 24": 16}, "modes_that_carry_the_most_heat": [{"branch": 2, "at": "q = (1/11, 0, 0)", "equivalent_wavevectors": 4, "frequency_cm-1": 19, "speed_km_per_s": 3.3, "lifetime_ps": 160, "percent_of_heat": 8.1}, {"branch": 1, "at": "q = (1/11, 0, 1/5)", "equivalent_wavevectors": 8, "frequency_cm-1": 20, "speed_km_per_s": 2.2, "lifetime_ps": 130, "percent_of_heat": 6.1}, {"branch": 3, "at": "q = (1/11, 0, 0)", "equivalent_wavevectors": 4, "frequency_cm-1": 28, "speed_km_per_s": 4.7, "lifetime_ps": 49, "percent_of_heat": 5.1}, {"branch": 1, "at": "q = (1/11, 0, 0)", "equivalent_wavevectors": 4, "frequency_cm-1": 18, "speed_km_per_s": 3.1, "lifetime_ps": 100, "percent_of_heat": 4.7}, {"branch": 1, "at": "q = (1/11, 1/11, 0)", "equivalent_wavevectors": 4, "frequency_cm-1": 20, "speed_km_per_s": 2.5, "lifetime_ps": 140, "percent_of_heat": 3.6}, {"branch": 2, "at": "q = (1/11, 0, 1/5)", "equivalent_wavevectors": 8, "frequency_cm-1": 29, "speed_km_per_s": 2.8, "lifetime_ps": 41, "percent_of_heat": 3.0}, {"branch": 2, "at": "q = (1/11, 1/11, 1/5)", "equivalent_wavevectors": 8, "frequency_cm-1": 28, "speed_km_per_s": 2.3, "lifetime_ps": 63, "percent_of_heat": 2.7}, {"branch": 2, "at": "q = (0, 0, 1/5)", "equivalent_wavevectors": 2, "frequency_cm-1": 22, "speed_km_per_s": 3.1, "lifetime_ps": 84, "percent_of_heat": 2.6}], "heat_capacity_weighted_anharmonic_linewidth_percent_of_frequency": 2.7, "cubic_forces_at_classical_thermal_displacements_percent_of_harmonic": 23, "four_phonon_percent_of_heat_carrying_phonons_scattering": 26, "tunnelling_percent_of_conductivity": 7}, "ground_state": {"method": "r²SCAN", "program": "dft", "energy_above_hull_meV_per_atom": 0, "magnetic_order": "none"}, "notes_on_the_results": {"notes": ["The conductivity would be 38% higher without four-phonon scattering, and unchanged in the relaxation-time approximation.", "Our own correction for the longest sound waves, which phono3py's mesh samples poorly, gives 15% of the conductivity.", "Tunnelling isn't calculated again for the mean values without four-phonon scattering, with one isotope of each element and in grains, but is held at 0.22 W/(m K).", "By the fitted force constants, the lowest optical mode at Γ is 70 cm⁻¹, moving the atoms mostly perpendicular to c, with 41% of its kinetic energy on Hg, 33% on P, 15% on Mg and 12% on Si; and the lowest mode of the waves that double the cell, at q = (1/2, 0, 1/2), is 45 cm⁻¹, moving the atoms mostly along c, with 92% of its kinetic energy on Hg.", "A separate calculation of its harmonic spectrum, by frozen waves, found no imaginary mode at its own wavevectors."]}, "run_times": {"this_property": ["Drawing of randomly displaced supercells: 1 s on 4 vCPUs (AMD EPYC).", "r²SCAN single point, 66 runs: from 8 s (40 atoms, 9 k-points) to 16 s (40 atoms, 12 k-points) on 16 vCPUs (AMD EPYC), summing to 12 min.", "r²SCAN single point, 116 runs: from 10 s (24 atoms, 12 k-points) to 27 s (40 atoms, 2×2×2 k-mesh) on 4 vCPUs (AMD EPYC), summing to 35 min.", "r²SCAN DFPT permittivity and Born charges with their ground state (8 atoms, 5×5×5 k-mesh, further k-points of its own for the field's response): 16 s on 16 vCPUs (AMD EPYC).", "phono3py and FourPhonon, phonon Boltzmann transport with three-phonon scattering and randomly sampled four-phonon processes, after a fit of force constants to given forces (8 atoms, 1,210 three-phonon q-points): 2.5 min on 16 vCPUs (Intel Xeon).", "Together these used 6.3 vCPU-hours."]}}